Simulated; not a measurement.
{"formula": "CoSO4", "space_group": "Pnma", "property": "dielectric response", "method": {"name": "r²SCAN+U (U = 2.3 eV on Co) finite displacements for the vibrations and the Born charges, by forces and Berry phases, and HSE06 perturbation theory for the electronic permittivity, at 0 K, in its magnetic order", "program": "dft", "known_error": "In our tests of this method on magnetic insulators in which HSE06 gave a value, most of them with a U, the electronic permittivity was typically 5% from the measured one (12 crystals, whose mean errors reached 10%), and the static one typically 7% (15, many measured at room temperature, whose mean errors reached 21%)."}, "notes": ["Perturbation theory here doesn't take r²SCAN with spin, so the electronic permittivity is HSE06's, on the same structure.", "The indices and the reflectance, at normal incidence, hold well below the gap and above the vibrations, and the polarisability is by Clausius and Mossotti's relation. A single permittivity is a mean over directions, and the single index and the reflectance follow from the mean electronic permittivity. The principal indices are listed lowest first, and the birefringence is their spread.", "Tensors have x along a and y in the plane of a and b, and a Born tensor is that of the atom at its site's listed position, with a row for each direction of the field. An element's sites are numbered in the structure's order.", "The listed frequencies are harmonic, at Γ and transverse, with each degenerate set given once. Stability away from Γ wasn't calculated.", "The remaining notes are on the crystal's structure and ground state.", "In our tests on oxides, the gap in r²SCAN with a U missed measured ones by 0.5 eV on average, and was about as often too wide as too narrow.", "r²SCAN+U can choose the wrong magnetic order, or give one to a crystal that really has none."], "structure": {"cell": {"a": 8.637, "b": 6.693, "c": 4.745}, "sites": [["Co", "4a", 0, 0, 0], ["S", "4c", 0.1792, 0.25, 0.4784], ["O", "4c", 0.1259, 0.25, 0.7762], ["O", "4c", 0.3533, 0.25, 0.4621], ["O", "8d", 0.1259, 0.0665, 0.341]], "relaxed_in": "r²SCAN+U (U = 2.3 eV on Co)", "starting_structure": "a measured one from the Crystallography Open Database"}, "values": {"static_permittivity": 7.53, "electronic_permittivity": 2.88, "ionic_permittivity": 4.65, "refractive_index": 1.7, "principal_refractive_indices": [1.69, 1.698, 1.706], "birefringence": 0.015, "reflectance_below_the_gap": 0.067, "electronic_polarisability_Å3_per_formula_unit": 6.31, "static_permittivity_tensor": [[9.02, 0, 0], [0, 6.23, 0], [0, 0, 7.34]], "electronic_permittivity_tensor": [[2.91, 0, 0], [0, 2.86, 0], [0, 0, 2.88]], "born_charges_e": [{"site": "Co", "mean": 2.46, "tensor": [[2.47, -0.25, 0.25], [0.16, 2.42, 0.29], [0.09, -0.19, 2.49]]}, {"site": "S", "mean": 4.0, "tensor": [[4.22, 0, -0.29], [0, 3.68, 0], [0.22, 0, 4.1]]}, {"site": "O1", "mean": -1.65, "tensor": [[-1.24, 0, 0.75], [0, -1.25, 0], [0.7, 0, -2.46]]}, {"site": "O2", "mean": -1.72, "tensor": [[-2.89, 0, 0.12], [0, -1.37, 0], [-0.18, 0, -0.9]]}, {"site": "O3", "mean": -1.55, "tensor": [[-1.28, -0.46, -0.41], [-0.47, -1.74, -0.67], [-0.48, -0.7, -1.62]]}], "infrared_active_frequencies_cm-1": [76, 96, 129, 141, 162, 177, 189, 191, 229, 235, 235, 256, 313, 327, 352, 462, 466, 495, 587, 588, 597, 605, 682, 973, 976, 1029, 1053, 1098, 1120, 1151], "permittivity_that_each_adds": [0.01, 0.18, 0.21, 1.21, 0.09, 0.52, 0.34, 0.24, 0.12, 0.04, 0.09, 0.16, 0.19, 0.14, 0.19, 0.02, 0.03, 0.0, 0.06, 0.01, 0.03, 0.0, 0.08, 0.02, 0.11, 0.15, 0.03, 0.19, 0.03, 0.15], "other_optical_frequencies_cm-1": [87, 114, 125, 146, 159, 159, 161, 182, 193, 195, 223, 233, 234, 252, 257, 277, 334, 336, 435, 461, 494, 501, 506, 580, 585, 593, 606, 674, 686, 695, 969, 979, 1014, 1086, 1087, 1174, 1179, 1184, 1215], "highest_polar_longitudinal_frequency_cm-1": 1246}, "ground_state": {"method": "r²SCAN+U", "program": "dft", "energy_above_hull_meV_per_atom": 0, "magnetic_order": "antiferromagnetic"}, "notes_on_the_results": {"notes": ["Of the 4.65 that the ions add to the mean permittivity, 1.21 comes from the vibration at 141 cm⁻¹ (kinetic energy 64% Co and 32% O) and 0.52 from that at 177 cm⁻¹ (80% Co and 15% O). The lowest vibration that adds 0.1 or more is at 96 cm⁻¹ (97% Co), and adds 0.18. The polar vibrations' mean frequency, weighted by what each adds and taken over inverse squares, is 181 cm⁻¹.", "The lowest optical vibration's kinetic energy is 46% O, 37% Co and 16% S, and the highest one's 56% O and 44% S.", "The structure's symmetry forbids piezoelectricity.", "For comparison, the crystal was relaxed again and calculated wholly in PBEsol, with a U of 3.32 eV on Co. Its volume there is 0.6% smaller. That gives a mean electronic permittivity of 3.35 and a static one of 8.49, with the lowest vibration at 74 cm⁻¹. That relaxation, and any run in PBEsol with phonons or Berry phases, count in this record's times, but not in its values."]}, "run_times": {"this_property": ["r²SCAN+U finite-difference Γ-point phonons with their ground state (24 atoms, 36 k-points, spin-polarised): 34 min on 16 vCPUs (AMD EPYC).", "r²SCAN+U single point with Berry-phase polarisation, 22 runs (24 atoms, 60 k-points, spin-polarised): 52 s to 2.6 min each on 16 vCPUs, summing to 39 min.", "HSE06 single point (24 atoms, 12 k-points, spin-polarised): 2.8 min on 16 vCPUs (AMD EPYC).", "HSE06 DFPT permittivity and Born charges with their ground state (24 atoms, 12 k-points, spin-polarised): 9.0 min on 16 vCPUs (AMD EPYC).", "PBEsol+U single point, 4 runs (24 atoms, spin-polarised): from 10 s (24 k-points, light settings) to 18 s (36 k-points) on 4 vCPUs (AMD EPYC), summing to 53 s.", "PBEsol+U single point (24 atoms, 144 k-points, spin-polarised): 16 s on 16 vCPUs (AMD EPYC).", "PBEsol+U search for the lowest filling of the orbitals, 2 runs (24 atoms, 12 k-points, spin-polarised, light settings): 11 to 61 s each on 4 vCPUs (AMD EPYC).", "PBEsol+U relaxation (24 atoms, 36 k-points, spin-polarised, 6 steps): 15 s on 16 vCPUs (AMD EPYC).", "PBEsol+U single point with band energies, 4 runs (24 atoms, 144 k-points, spin-polarised): from 16 s (bands at 3 k-points) to 29 s (bands at 82 k-points) on 16 vCPUs (AMD EPYC), summing to 93 s.", "PBEsol+U DFPT Γ-point phonons, permittivity and Born charges with their ground state (24 atoms, 36 k-points, spin-polarised): 23 min on 16 vCPUs (Intel Xeon).", "Together these used 30 vCPU-hours."]}}